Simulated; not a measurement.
{"reaction": "Co(iPr-amd)3 → Co(iPr-amd)2 + iPr-amd", "what": "Loss of iPr-amd from tris(N,N'-diisopropylacetamidinato)cobalt as a radical, in the gas", "ligands": {"iPr-amd": "N,N'-diisopropylacetamidinato"}, "about": "Each species is calculated as one uncharged molecule in vacuum, in its lowest form found, whatever its form in a real solid, liquid or vapour. Molecules are chosen to fill series, and some have never been made.", "series": ["Loss of iPr-amd from M(iPr-amd)3 as a radical, in the gas", "Loss of X from CoX3 as a radical, in the gas"], "method": {"program": "The DFT code, in Gaussian basis sets, with all electrons and scalar relativity (X2C).", "structures": "Shapes, conformers and spins were searched with the learned potential OrbMol-v2. The lowest few of each spin were then relaxed in PBE0-D3(BJ), which also gave the harmonic vibrations. That used x2c-TZVPPall on C and H, and the energies' basis on other atoms.", "energies": "Single points on those structures, each with a search for lower electronic states, in x2c-TZVPPall (quadruple zeta from K on) with added diffuse functions, and with no counterpoise correction. Open shells are unrestricted, and so is a singlet where that lowers it. Each species has the spin that is lowest in ωB97M-V, which is the main method. ωB97M(2) is a double hybrid. Its second-order term can fail badly for a partly filled d shell, above all in the first row.", "thermal_terms": "An ideal gas at 1 bar, of rigid rotors with PBE0-D3(BJ)'s unscaled harmonic vibrations. The entropy of modes under about 100 cm⁻¹ is damped by Grimme's formula. Only one conformer counts, so entropies and free energies of floppy molecules are rough. All the methods share these terms, and the spin–orbit shift.", "charges_and_bond_orders": "Intrinsic charges and spin populations come from the DFT code's own form of intrinsic atomic orbitals, and bond orders are Wiberg–Mayer indices in similar orbitals.", "spin_orbit_coupling": "Only degenerate radicals' first-order lowering is counted, from their PBE0 orbitals, or for a free atom from the DFT code's built-in PBE atom."}, "check_against_measurements": "This reaction counts as unchecked, as the check had too few cases like it. On 30 measured transition metals' bond enthalpies (nearly all to F, Cl or methyl, and none of them to Zr or Hf), ωB97M-V is off by a mean of 18 kJ/mol (4.8%), and passes the marks that were set beforehand.", "check_of_the_search": "Of 139 random reactions that were searched again, with 2.5 times the effort and other random starts, 0 of 263 species and 2 of 32 saddles came out over 4 kJ/mol lower. The largest fall in a barrier was 41 kJ/mol (13%). The reaction enthalpies moved by a mean of 0.1 kJ/mol (0.04%). That leaves out 1 whose repeat hadn't ended.", "doubts": ["Some of these results are doubtful; see the notes after them."], "products_less_reactants": {"enthalpy_at_298_K_kJ_per_mol": {"ωB97M-V": 160.6, "PBE0-D3(BJ)": 128.4, "r²SCAN-D4": 186.2, "ωB97M(2)": 240.5}, "agreement": "The 4 values agree on its sign. They span 112 kJ/mol, or 70% of ωB97M-V's.", "its_parts_kJ_per_mol": {"ωB97M-V electronic energy": 178.6, "spin–orbit shift": 0.0, "PBE0-D3(BJ) zero-point energy": -24.6, "heating to 298 K": 6.6}, "PBE0-D3(BJ)_entropy_at_298_K_J_per_mol_K": 303, "ωB97M-V_Gibbs_energy_at_1_bar_kJ_per_mol": {"298 K": 70, "500 K": 12, "700 K": -43}, "D3(BJ)_dispersion's_part_of_PBE0's_value_kJ_per_mol": 91.8}, "the_broken_bond_in_PBE0-D3(BJ)": {"ligand": "iPr-amd", "binds": "by 2 of its 2 possible donor atoms", "distances_Å": {"Co–N": [1.933, 1.992]}, "sum_of_those_bonds'_orders": 0.86, "ligand's_intrinsic_charge_e": -0.39, "ligand's_Bader_charge_e": -0.44, "electronic_energy_to_part_the_unrelaxed_fragments_kJ_per_mol": 286, "their_relaxation_afterwards_kJ_per_mol": {"the rest": -101, "the ligand": -39}}, "ceilings_on_the_rate": {"method": "A rough ceiling, as no path was searched: the equilibrium constant, times the rate at which the two products would rejoin if every collision of hard spheres 5 Å across did so, and at most kT/h. A barrier to rejoining, a change of spin or the need to line up makes the real rate lower, perhaps by powers of ten. It's the forward rate alone, in the high-pressure limit, so a small molecule at a reactor's pressure can be far slower, and a surface far faster. The rates aren't checked against measurements, and an error of 10 kJ/mol changes one 8-fold at 300 °C. The methods share their entropies, whose error can be tenfold too, and isn't in the spread.", "200 °C": {"log10_of_the_rate_per_s": {"ωB97M-V": 7.4, "PBE0-D3(BJ)": 10.9, "r²SCAN-D4": 4.5, "ωB97M(2)": -1.5}, "spread_across_methods_in_powers_of_ten": 12.4, "in_ωB97M-V": {"set_by": "the products' parting", "ΔH_kJ_per_mol": 160, "log10_of_the_prefactor_of_exp(−ΔH/RT)_per_s": 25.0}}, "300 °C": {"log10_of_the_rate_per_s": {"ωB97M-V": 10.3, "PBE0-D3(BJ)": 13.1, "r²SCAN-D4": 7.9, "ωB97M(2)": 3.0}, "spread_across_methods_in_powers_of_ten": 10.1, "at the cap that kT/h sets": ["PBE0-D3(BJ)"], "in_ωB97M-V": {"set_by": "the products' parting", "ΔH_kJ_per_mol": 159, "log10_of_the_prefactor_of_exp(−ΔH/RT)_per_s": 24.8}}, "400 °C": {"log10_of_the_rate_per_s": {"ωB97M-V": 12.3, "PBE0-D3(BJ)": 13.1, "r²SCAN-D4": 10.3, "ωB97M(2)": 6.1}, "spread_across_methods_in_powers_of_ten": 7.1, "at the cap that kT/h sets": ["PBE0-D3(BJ)"], "in_ωB97M-V": {"set_by": "the products' parting", "ΔH_kJ_per_mol": 158, "log10_of_the_prefactor_of_exp(−ΔH/RT)_per_s": 24.5}}}, "species": [{"species": "Co(iPr-amd)3", "name": "tris(N,N'-diisopropylacetamidinato)cobalt", "formula": "C24H51CoN6", "spin": "singlet", "spins_tried": ["singlet", "triplet", "quintet"], "electronic_energies_of_other_low_spins_over_this_one_kJ_per_mol": {"triplet": {"ωB97M-V": 64.5, "PBE0-D3(BJ)": 38.1, "r²SCAN-D4": 52.3, "ωB97M(2)": 100.7}}, "starts_relaxed": {"by the learned potential": 114, "by DFT, until clearly higher": 4}, "in_PBE0-D3(BJ)": {"bonds_to_the_centre": [{"ligand": "iPr-amd", "count": 3, "binds": "by 2 of its 2 possible donor atoms", "distances_Å": {"Co–N": [1.933, 1.992]}, "sum_of_those_bonds'_orders": 0.86, "ligand's_intrinsic_charge_e": -0.39}], "angles_degrees": {"N–Co–N": [67, 90, 91, 93, 98, 100, 101, 103, 104, 105, 161, 163, 167]}, "centre's_charge_e": {"intrinsic": 1.17, "Bader": 1.34}, "dipole_moment_D": 0.39, "highest_filled_level_eV": -5.16, "orbital_gap_eV": 4.81, "zero_point_energy_kJ_per_mol": 1936.5, "entropy_at_298_K_J_per_mol_K": 936, "strongest_harmonic_infrared_bands_[cm⁻¹,km/mol]": [[1208, 200], [1262, 194], [1570, 207], [1609, 289], [1621, 676]], "atoms_Å": "Co 0.000 0.000 0.000; C -3.730 -2.114 0.232; C -3.176 -0.788 -0.283; C -3.041 -0.842 -1.791; N -1.914 -0.444 0.331; C -1.813 0.020 1.564; C -2.945 0.178 2.532; N -0.566 0.344 1.816; C -0.069 0.894 3.048; C 0.336 2.353 2.874; C 1.089 0.070 3.595; H -3.062 -2.935 -0.035; H -3.838 -2.114 1.318; H -4.711 -2.315 -0.206; H -3.920 -0.009 -0.051; H -4.005 -1.073 -2.248; H -2.680 0.104 -2.191; H -2.328 -1.613 -2.077; H -2.932 -0.626 3.271; H -3.906 0.151 2.022; H -2.867 1.124 3.069; H -0.874 0.855 3.792; H -0.532 2.982 2.670; H 0.832 2.734 3.769; H 1.020 2.443 2.029; H 1.446 0.492 4.537; H 0.779 -0.959 3.773; H 1.912 0.063 2.883; C 2.755 2.160 -0.885; C 3.120 0.967 -0.024; C 3.805 1.432 1.258; N 1.964 0.140 0.236; C 2.041 -1.158 0.475; C 3.304 -1.927 0.714; N 0.841 -1.687 0.462; C 0.522 -3.061 0.736; C -0.111 -3.717 -0.483; C -0.387 -3.191 1.952; H 1.989 2.762 -0.397; H 2.359 1.839 -1.848; H 3.634 2.783 -1.059; H 3.859 0.382 -0.592; H 3.143 2.078 1.837; H 4.713 1.996 1.025; H 4.083 0.588 1.892; H 4.183 -1.333 0.479; H 3.369 -2.230 1.761; H 3.327 -2.832 0.105; H 1.452 -3.598 0.962; H -0.985 -3.143 -0.794; H -0.425 -4.740 -0.263; H 0.588 -3.745 -1.320; H -1.316 -2.647 1.782; H -0.627 -4.240 2.142; H 0.092 -2.780 2.840; C -0.180 -1.569 -3.780; C 0.770 -0.570 -3.130; C 2.091 -1.247 -2.792; N 0.184 0.070 -1.977; C -0.259 1.311 -1.989; C -0.391 2.144 -3.228; N -0.518 1.703 -0.757; C -1.321 2.813 -0.308; C -0.590 4.151 -0.373; C -2.704 2.898 -0.950; H -1.113 -1.090 -4.077; H 0.278 -2.011 -4.668; H -0.419 -2.375 -3.085; H 0.990 0.200 -3.880; H 2.518 -1.707 -3.685; H 2.810 -0.532 -2.393; H 1.935 -2.025 -2.045; H -0.837 3.110 -3.014; H 0.594 2.321 -3.666; H -0.998 1.634 -3.979; H -1.494 2.605 0.751; H 0.346 4.104 0.184; H -0.355 4.438 -1.400; H -1.204 4.942 0.063; H -2.660 3.161 -2.008; H -3.224 1.945 -0.860; H -3.302 3.662 -0.448"}}, {"species": "Co(iPr-amd)2", "name": "bis(N,N'-diisopropylacetamidinato)cobalt", "formula": "C16H34CoN4", "spin": "quartet", "⟨S²⟩_in_ωB97M-V": 3.759, "spins_tried": ["doublet", "quartet"], "electronic_energies_of_other_low_spins_over_this_one_kJ_per_mol": {"doublet": {"ωB97M-V": 59.5, "PBE0-D3(BJ)": 60.4, "r²SCAN-D4": 37.2, "ωB97M(2)": 22.6}}, "starts_relaxed": {"by the learned potential": 98, "by DFT, until clearly higher": 4}, "in_PBE0-D3(BJ)": {"bonds_to_the_centre": [{"ligand": "iPr-amd", "count": 2, "binds": "by 2 of its 2 possible donor atoms", "distances_Å": {"Co–N": [2.012, 2.016]}, "sum_of_those_bonds'_orders": 0.69, "ligand's_intrinsic_charge_e": -0.59}], "angles_degrees": {"N–Co–N": [66, 134, 135, 136]}, "centre's_charge_e": {"intrinsic": 1.19, "Bader": 1.22}, "centre's_intrinsic_spin_population": 2.67, "dipole_moment_D": 0.09, "highest_filled_level_eV": -5.37, "orbital_gap_eV": 5.04, "zero_point_energy_kJ_per_mol": 1279.2, "entropy_at_298_K_J_per_mol_K": 772, "strongest_harmonic_infrared_bands_[cm⁻¹,km/mol]": [[1360, 192], [1460, 191], [1573, 1163], [3040, 188], [3119, 383]], "atoms_Å": "Co 0.000 0.000 0.000; C 3.150 0.797 -1.582; C 2.344 2.000 -1.123; C 3.024 2.693 0.052; N 1.020 1.557 -0.775; C -0.063 2.317 -0.751; C -0.120 3.748 -1.189; N -1.107 1.657 -0.277; C -2.446 2.180 -0.215; C -3.132 1.634 1.027; C -3.232 1.816 -1.471; H 3.211 0.060 -0.777; H 4.165 1.086 -1.862; H 2.673 0.318 -2.439; H 2.300 2.710 -1.962; H 4.037 3.013 -0.207; H 2.459 3.571 0.372; H 3.085 2.007 0.900; H -0.324 4.392 -0.331; H 0.814 4.069 -1.644; H -0.928 3.897 -1.906; H -2.421 3.275 -0.132; H -4.157 1.999 1.107; H -3.157 0.542 0.986; H -2.586 1.921 1.927; H -3.278 0.729 -1.573; H -4.253 2.203 -1.429; H -2.750 2.214 -2.366; C 0.171 -0.155 3.671; C 0.749 -1.334 2.905; C 2.272 -1.341 2.992; N 0.313 -1.261 1.536; C 0.045 -2.309 0.775; C 0.059 -3.720 1.277; N -0.241 -1.947 -0.466; C -0.688 -2.828 -1.511; C -2.182 -3.114 -1.395; C -0.363 -2.192 -2.852; H 0.488 -0.167 4.716; H 0.509 0.781 3.220; H -0.919 -0.169 3.635; H 0.376 -2.256 3.372; H 2.693 -2.191 2.451; H 2.670 -0.429 2.539; H 2.613 -1.389 4.029; H -0.741 -3.864 2.006; H -0.079 -4.438 0.472; H 1.001 -3.938 1.782; H -0.151 -3.786 -1.459; H -2.525 -3.768 -2.200; H -2.742 -2.177 -1.449; H -2.418 -3.590 -0.442; H -0.873 -1.230 -2.942; H 0.710 -2.012 -2.942; H -0.682 -2.829 -3.679"}}, {"species": "iPr-amd", "name": "the neutral radical of the N,N'-diisopropylacetamidinato ligand", "formula": "C8H17N2", "smiles": "CC([N]C(C)C)=NC(C)C", "spin": "doublet", "⟨S²⟩_in_ωB97M-V": 0.785}], "notes_on_the_results": {"doubts": ["Without the double hybrid the functionals' values of the reaction energy still span 58 kJ/mol, and no CCSD(T) decides between them.", "The reaction energy by ωB97M(2) lies 54 kJ/mol outside the range of ωB97M-V, PBE0-D3(BJ) and r²SCAN-D4. Either side may be wrong, as where one determinant describes a species badly."]}, "run_times": ["search over shapes, conformers and spins, with the learned potential OrbMol-v2, 3 runs (27 to 82 atoms): 97 to 5,018 s each on 4 vCPUs (AMD EPYC).", "PBE0-D3(BJ) relaxations and vibrations, in the DFT code (82 atoms): 533 s on one H200.", "single points in four functionals, with PBE0's charges and bond orders, in the DFT code, 2 runs (82 atoms): 163 to 259 s each on one H200.", "PBE0-D3(BJ) relaxations and vibrations, in the DFT code (55 atoms): 5,958 s on 32 vCPUs (AMD EPYC).", "single points in four functionals, with PBE0's charges and bond orders, in the DFT code, 2 runs (55 atoms): 1,092 to 1,360 s each on 32 vCPUs (AMD EPYC).", "PBE0-D3(BJ) relaxations and vibrations, in the DFT code (27 atoms): 157 s on 8 vCPUs (AMD EPYC).", "single points in four functionals, with PBE0's charges and bond orders, in the DFT code (27 atoms): 99 s on 8 vCPUs (AMD EPYC).", "PBE0-D3(BJ) single points of the two unrelaxed fragments, in the DFT code (55 atoms): 55 s on 32 vCPUs (Intel Xeon)."]}